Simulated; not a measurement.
{"material": "amorphous Si₅₆B₃₂Mg₁₂ oxide", "family": "silicate glasses and oxynitrides", "design": {"base": "Si", "second": "Mg", "second_percent": 12, "third": "B", "third_percent": 32, "fourth": null, "fourth_percent": 0, "nitrogen": 0}, "nominal_atomic_percent": {"B": 11.76, "Mg": 4.41, "O": 63.24, "Si": 20.59}, "method": "One cell of this glass, which learned potentials quenched from the melt and DFT then relaxed. One cell's values scatter about the glass's. Springs kept the hot anions from pairing. So fast a quench leaves more disorder than a real glass has, and the composition may really crystallise or unmix. VASP then calculated the cells in r²SCAN+rVV10 at one k-point, without spin. A cell counts as relaxed if no force is over 0.15 eV/Å. A learned potential proposes how the ions follow a strain or a field, and directions in which it slides are pinned. That can leave one cell's modulus a fifth too high. The moduli are Voigt's averages, an upper bound. Neighbours are counted within 1.32 times the cation's usual distance to its three nearest anions, and their means are over the cations. The mean bond length averages each kind of bond's median. The formation energy is from the elements' crystals and molecules, whose runs had their own cutoff and k-meshes, with no correction. The electrons' responses are plain r²SCAN's. The spectrum is of independent electrons on a finer mesh, with the empty bands raised by HSE06's shift. Tauc's line is fitted where α is 30,000 to 200,000 per cm, and no gap is given where it ends well below the cells' lowest transitions. The index is at 633 nm, from ε∞ in a finite field, with that spectrum's dispersion.", "check_against_measurements": {"summary": "Against measurements on dense films and bulk glasses of oxides and oxynitrides, this method's mean error, and its root-mean-square error in a change, were: density 1% low and 5% (45 cases); Young's modulus 18% low and 21% (29 cases); index 1% high and 3% (34 cases); dielectric constant κ 3% low and 37% (76 cases); Tauc gap 13% low and 23% (31 cases, and 1 with no value). Over amorphous materials of all sorts, they were 1% high and 2% for 50 bond lengths, and 1% high and 13% for 53 coordination numbers. No formation energy or thermal conductivity was compared.", "properties": {"density": {"bar": "met", "least_change_taken_as_resolved": "12%"}, "Young's modulus": {"bar": "missed, with an error in a change of 21% (23% among films), against a bar of 11% and 64% for predicting no change", "least_change_taken_as_resolved": "26%"}, "refractive index": {"bar": "missed, with an error in a change of 4.1% among films, against a bar of 3.5% and 19% for predicting no change", "least_change_taken_as_resolved": "7%"}, "dielectric constant κ": {"bar": "missed, with an error in a change of 37% (45% among films), against a bar of 15% and 90% for predicting no change", "least_change_taken_as_resolved": "57%"}, "Tauc gap": {"bar": "missed, with an error in a change of 23%, against a bar of 9% and 39% for predicting no change", "least_change_taken_as_resolved": "26%"}, "mean bond length": {"bar": "missed, with an error in a change of 2.7% among films, against a bar of 2% and 22% for predicting no change", "least_change_taken_as_resolved": "4%"}, "mean coordination number": {"bar": "missed, with an error in a change of 13% (15% among films), against a bar of 10% and 69% for predicting no change", "least_change_taken_as_resolved": "17%"}}}, "atoms_in_the_cell": {"B": 12, "Mg": 5, "O": 65, "Si": 21}, "density_g_per_cm3": 2.364, "mean_coordination": 3.895, "mean_bond_length_angstrom": 1.623, "formation_energy_ev_per_atom": -2.808, "static_dielectric_constant": 4.94, "refractive_index": 1.521, "tauc_gap_ev": 7.324, "electronic_dielectric_constant": 2.286, "hse06_gap_between_levels_at_gamma_ev": 5.815, "failures": ["It gave no elastic constants. They came out unstable, which this method's noise can cause."], "structure_from_the_learned_potential": {"cubic_cell_side_angstrom": 10.983, "positions_angstrom": {"B": [[4.747, 1.713, 0.782], [1.31, 8.556, 7.933], [4.92, 8.947, 2.039], [9.541, 3.111, 10.83], [10.841, 1.137, 10.026], [8.291, 8.768, 1.262], [6.152, 9.639, 0.035], [3.556, 10.92, 5.285], [5.854, 5.174, 1.283], [8.247, 9.724, 3.626], [1.624, 8.574, 5.584], [0.798, 10.817, 1.025]], "Mg": [[9.279, 7.385, 3.928], [1.962, 3.718, 8.027], [5.43, 4.757, 7.1], [10.873, 5.877, 8.683], [1.925, 9.786, 10.079]], "O": [[6.901, 5.838, 7.295], [4.143, 1.68, 1.996], [10.581, 0.695, 4.193], [6.914, 3.611, 4.016], [2.756, 0.265, 6.317], [9.75, 10.975, 6.524], [9.12, 6.657, 8.903], [4.771, 10.318, 5.482], [7.765, 0.963, 7.886], [2.003, 7.894, 4.449], [2.253, 6.211, 2.562], [2.378, 4.433, 4.489], [6.636, 5.642, 2.291], [2.089, 8.212, 6.785], [10.977, 7.478, 2.605], [0.072, 3.445, 4.942], [3.172, 0.164, 3.998], [9.155, 4.94, 6.101], [8.13, 8.57, 2.615], [7.192, 9.649, 4.578], [0.467, 4.263, 2.558], [5.311, 9.959, 2.842], [5.926, 10.363, 9.874], [0.114, 6.108, 4.685], [4.502, 5.247, 1.455], [10.002, 0.654, 9.092], [7.42, 9.422, 0.441], [9.404, 8.268, 0.651], [0.507, 4.797, 7.157], [1.138, 10.026, 8.134], [9.477, 2.417, 2.506], [3.329, 10.594, 8.902], [5.055, 9.132, 0.675], [3.548, 4.022, 6.946], [10.569, 0.172, 1.616], [0.024, 7.895, 7.902], [4.347, 7.783, 2.457], [6.366, 3.159, 8.938], [5.17, 1.098, 8.086], [8.297, 2.718, 10.462], [0.841, 0.368, 10.61], [1.821, 2.192, 3.198], [1.754, 5.352, 9.36], [10.668, 2.422, 10.515], [7.612, 6.293, 4.644], [6.254, 1.083, 4.257], [6.424, 4.716, 0.118], [3.148, 6.971, 0.209], [0.524, 6.846, 0.015], [8.983, 4.973, 3.066], [4.945, 5.228, 5.224], [0.892, 9.282, 0.752], [8.772, 9.413, 8.364], [9.671, 4.236, 0.627], [6.373, 2.758, 6.413], [2.033, 8.048, 9.186], [4.142, 1.187, 10.658], [5.99, 2.272, 0.605], [8.836, 7.55, 6.452], [9.489, 9.327, 4.35], [0.772, 9.624, 5.429], [4.366, 2.765, 4.71], [8.375, 10.979, 2.938], [2.052, 0.103, 1.646], [1.743, 1.753, 8.231]], "Si": [[4.691, 0.315, 9.405], [9.904, 3.953, 2.202], [9.07, 10.963, 7.98], [5.964, 2.553, 4.802], [1.949, 6.719, 10.151], [1.23, 3.526, 3.799], [8.031, 6.13, 6.281], [6.767, 3.242, 10.533], [2.183, 0.293, 7.816], [7.414, 5.069, 3.57], [9.356, 7.933, 7.996], [5.868, 10.483, 4.287], [3.759, 4.189, 5.324], [10.939, 7.987, 1.012], [9.741, 0.842, 2.807], [10.399, 10.408, 5.172], [3.58, 6.56, 1.714], [1.177, 6.826, 3.6], [6.51, 1.945, 7.819], [2.808, 1.028, 2.7], [10.728, 4.815, 5.762]]}}, "structure_relaxed_by_dft": {"cubic_cell_side_angstrom": 10.972, "positions_angstrom": {"B": [[4.747, 1.716, 0.788], [1.317, 8.533, 7.919], [4.912, 8.937, 2.042], [9.555, 3.106, 10.814], [10.859, 1.137, 9.998], [8.28, 8.752, 1.255], [6.14, 9.634, 0.031], [3.556, 10.922, 5.293], [5.856, 5.172, 1.276], [8.247, 9.716, 3.62], [1.621, 8.572, 5.566], [0.807, 10.793, 1.024]], "Mg": [[9.265, 7.386, 3.928], [1.945, 3.714, 8.036], [5.349, 4.865, 7.112], [10.844, 5.857, 8.713], [1.934, 9.759, 10.072]], "O": [[6.889, 5.837, 7.296], [4.142, 1.67, 2.001], [10.573, 0.712, 4.179], [6.899, 3.622, 4.001], [2.76, 0.294, 6.325], [9.747, 0.001, 6.51], [9.102, 6.654, 8.908], [4.77, 10.31, 5.489], [7.756, 0.958, 7.879], [1.974, 7.892, 4.423], [2.25, 6.187, 2.564], [2.357, 4.424, 4.5], [6.638, 5.653, 2.279], [2.091, 8.189, 6.764], [10.952, 7.434, 2.591], [0.058, 3.427, 4.942], [3.167, 0.17, 4.006], [9.124, 4.921, 6.08], [8.127, 8.56, 2.614], [7.198, 9.645, 4.585], [0.466, 4.265, 2.563], [5.308, 9.941, 2.853], [5.918, 10.374, 9.868], [0.106, 6.088, 4.69], [4.502, 5.23, 1.457], [10.003, 0.658, 9.074], [7.406, 9.405, 0.438], [9.393, 8.248, 0.644], [0.477, 4.778, 7.172], [1.143, 10.004, 8.126], [9.47, 2.419, 2.474], [3.325, 10.588, 8.894], [5.038, 9.138, 0.676], [3.529, 4.017, 6.951], [10.564, 0.164, 1.607], [0.03, 7.872, 7.898], [4.344, 7.768, 2.457], [6.374, 3.149, 8.94], [5.157, 1.116, 8.066], [8.305, 2.703, 10.474], [0.854, 0.351, 10.594], [1.81, 2.187, 3.18], [1.767, 5.326, 9.353], [10.686, 2.426, 10.489], [7.602, 6.297, 4.637], [6.24, 1.083, 4.249], [6.426, 4.706, 0.114], [3.145, 6.962, 0.218], [0.52, 6.818, 10.968], [8.976, 4.973, 3.058], [4.893, 5.276, 5.225], [0.898, 9.249, 0.752], [8.77, 9.406, 8.35], [9.682, 4.246, 0.611], [6.384, 2.756, 6.395], [2.046, 8.026, 9.172], [4.143, 1.207, 10.64], [5.997, 2.266, 0.618], [8.84, 7.536, 6.443], [9.502, 9.321, 4.341], [0.797, 9.647, 5.427], [4.365, 2.785, 4.708], [8.369, 0.0, 2.931], [2.059, 0.08, 1.653], [1.709, 1.748, 8.245]], "Si": [[4.686, 0.331, 9.385], [9.895, 3.958, 2.189], [9.066, 10.957, 7.968], [5.964, 2.556, 4.796], [1.959, 6.699, 10.139], [1.22, 3.51, 3.8], [8.016, 6.125, 6.274], [6.776, 3.229, 10.531], [2.171, 0.295, 7.816], [7.407, 5.077, 3.56], [9.351, 7.922, 7.99], [5.867, 10.469, 4.291], [3.743, 4.196, 5.328], [10.925, 7.957, 1.0], [9.734, 0.845, 2.789], [10.404, 10.412, 5.159], [3.579, 6.541, 1.723], [1.164, 6.797, 3.592], [6.508, 1.954, 7.802], [2.806, 1.02, 2.701], [10.702, 4.798, 5.766]]}}, "run_times": ["melt and quench on the learned potential PET-MAD-S 1.6 (with VASP's single points, to correct its pressure), 6 runs (101 to 103 atoms): 3,037 to 4,124 s each on 4 vCPUs (Intel Xeon).", "r²SCAN+rVV10 relaxation in VASP, 6 runs (101 to 103 atoms): 296 to 671 s each on 16 vCPUs (AMD EPYC, Intel Xeon).", "r²SCAN response to a field in VASP, 4 runs (101 to 103 atoms): 1,141 to 1,776 s each on 16 vCPUs (AMD EPYC).", "r²SCAN response to a field in VASP (again, by damped steps, as the Born charges had missed their sum rule), 3 runs (101 to 103 atoms): 1,256 to 2,176 s each on 16 vCPUs (AMD EPYC).", "r²SCAN+rVV10 force constants in VASP, 4 runs (101 to 103 atoms): 475 to 853 s each on 16 vCPUs (AMD EPYC, Intel Xeon).", "r²SCAN+rVV10 elastic constants in VASP, 5 runs (101 to 103 atoms): 903 to 2,032 s each on 16 vCPUs (AMD EPYC, Intel Xeon).", "HSE06 levels in VASP, 4 runs (101 to 103 atoms): 154 to 197 s each on 16 vCPUs (AMD EPYC, Intel Xeon).", "r²SCAN optical spectrum in VASP, 4 runs (101 to 103 atoms): 419 to 881 s each on 16 vCPUs (AMD EPYC, Intel Xeon).", "r²SCAN+rVV10 elastic constants in VASP, with no result: 855 s on 16 vCPUs (Intel Xeon)."]}